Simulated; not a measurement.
{"formula": "C9H12N2O7S", "space_group": "P-1", "property": "orbital make-up of the electronic states", "method": {"name": "r²SCAN+rVV10, with Löwdin's projections of the states", "program": "our DFT code", "known_error": "In our tests on 61 crystals, our DFT code and VASP agreed within 0.05 eV on a centre and 1 point on a share nine times in ten, but another choice of orbitals often changes a share by 10 to 60% of itself, and typically moves a centre by 0.1 eV, or by 0.3 for an early metal's d and 0.7 for a metal's p."}, "notes": ["Our DFT code projects the states on free atoms' orbitals, made orthogonal by Löwdin's method, and our own script averages over energy, so counts and shares are approximate.", "A shell's centre is the mean energy of the middle 80% of its filled states, over all its element's atoms, and its marks are the means around their 10% and 90% points. Its count includes its share of the bonds, so a formally empty shell has one too.", "Energies are from the valence-band top, and states are counted down to −12 eV. A shell may have gaps between its marks, so its centre is a mean and needn't be a level. Weight in a distant band can pull a mark far out, and the centre too.", "The shares of the highest filled and the lowest empty state are means over any states that are degenerate with them. Those within 0.3 eV can differ, since a flatter band nearby can outweigh that state.", "The rest of the states lies in shells that aren't named, such as most elements' outer s, or in no orbital, as between the atoms.", "The remaining notes are on the crystal's structure and ground state.", "In a crystal of molecules, the gap in r²SCAN+rVV10 was typically 35 to 45% narrower than by G₀W₀ in our tests."], "caution": "Some of these results are doubtful; see the notes after them.", "structure": {"cell": {"a": 7.983, "b": 8.431, "c": 9.442, "alpha": 66.08, "beta": 83.91, "gamma": 78.08}, "sites": [["C", "2i", -0.0075, 0.2436, 0.0911], ["C", "2i", 0.0439, 0.8898, 0.7714], ["C", "2i", 0.0924, 0.7214, 0.0437], ["C", "2i", 0.1632, 0.9928, 0.7671], ["C", "2i", 0.2066, 0.8299, 0.0409], ["C", "2i", 0.2397, 0.9661, 0.9014], ["C", "2i", 0.2942, 0.7934, 0.1826], ["C", "2i", 0.3533, 0.6456, 0.6228], ["C", "2i", 0.4206, 0.5861, 0.7833], ["H", "2i", 0.0213, 0.0859, 0.3328], ["H", "2i", 0.0838, 0.325, 0.0854], ["H", "2i", 0.135, 0.579, 0.2545], ["H", "2i", 0.1277, 0.6153, 0.5479], ["H", "2i", 0.1557, 0.5146, 0.7383], ["H", "2i", 0.2692, 0.4282, 0.6233], ["H", "2i", 0.3036, 0.7871, 0.5744], ["H", "2i", 0.3285, 0.0474, 0.9006], ["H", "2i", 0.4145, 0.3695, 0.095], ["H", "2i", 0.416, 0.2361, 0.2963], ["H", "2i", 0.4561, 0.62, 0.5456], ["H", "2i", 0.456, 0.8695, 0.2644], ["O", "2i", 0.0617, 0.5848, 0.173], ["O", "2i", 0.0709, 0.2992, 0.5433], ["O", "2i", 0.264, 0.072, 0.4783], ["O", "2i", 0.2847, 0.6611, 0.3025], ["O", "2i", 0.3641, 0.217, 0.6225], ["O", "2i", 0.3632, 0.466, 0.8922], ["O", "2i", 0.3849, 0.9124, 0.1719], ["N", "2i", 0.2178, 0.5468, 0.6323], ["N", "2i", 0.4609, 0.3315, 0.2032], ["S", "2i", 0.2181, 0.1553, 0.5889]], "relaxed_in": "r²SCAN+rVV10", "starting_structure": "a measured one from the Crystallography Open Database"}, "values": {"filled_shells": {"C 2p": {"electrons_per_atom": 2.6, "centre_eV": -5.19, "lower_mark_eV": -9.7, "upper_mark_eV": -1.1}, "H 1s": {"electrons_per_atom": 0.5, "centre_eV": -6.68, "lower_mark_eV": -9.9, "upper_mark_eV": -3.5}, "O 2p": {"electrons_per_atom": 4.8, "centre_eV": -3.73, "lower_mark_eV": -8.0, "upper_mark_eV": -1.0}, "N 2p": {"electrons_per_atom": 4.0, "centre_eV": -6.38, "lower_mark_eV": -9.1, "upper_mark_eV": -1.1}, "S 3p": {"electrons_per_atom": 1.5, "centre_eV": -6.9, "lower_mark_eV": -10.6, "upper_mark_eV": -4.3}}, "shares_within_0.3_eV_of_the_valence_band_top_percent": {"C 2p": 62, "O 2p": 32, "N 2p": 4, "the rest": 1}, "shares_within_0.3_eV_of_the_conduction_band_bottom_percent": {"C 2p": 77, "O 2p": 19, "the rest": 4}, "shares_of_the_highest_filled_state_percent": {"C 2p": 62, "O 2p": 32, "N 2p": 5, "the rest": 1}, "shares_of_the_lowest_empty_state_percent": {"C 2p": 76, "O 2p": 19, "the rest": 4}}, "ground_state": {"method": "r²SCAN+rVV10", "program": "our DFT code", "energy_above_hull_meV_per_atom": 153, "magnetic_order": "none"}, "notes_on_the_results": {"notes": ["What a shell has below the lowest energy that is counted, as in the 2s bands of N, O and F, is left out, so its count can be short. That limit may run through a band here, so the marks and centres of S 3p may depend on it.", "The remaining notes are on the crystal's structure and ground state.", "Its volume ends 6% smaller than in the measured structure from which it began. The calculation leaves out thermal and zero-point expansion."]}, "run_times": {"this_property": ["Our DFT code, r²SCAN+rVV10 single point with density of states (62 atoms, 48 k-points, 392-point k-mesh for the density of states): 2.1 min on 16 vCPUs (AMD EPYC)."]}}